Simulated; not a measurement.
{"formula": "SrCu3Ga", "space_group": "Imma", "property": "optical response and colour of a metal", "method": {"name": "r²SCAN", "program": "dft", "known_error": "In our tests on 21 metals, its reflectance near 633 nm missed the measured one by 4 percentage points in the median, but by 19 to 28 in copper, TiN and AuAl₂, and in an earlier test by 38 in VN."}, "notes": ["The spectrum is that of independent particles, without local fields or spin–orbit coupling. The free electrons' damping isn't calculated, but taken as 0.1 eV. The transitions between bands are smeared by 0.1 eV, and their lifetimes, which would smooth peaks and dips, are left out.", "A reflectance is a flat surface's at normal incidence, and the colour is that of its mirror reflection in daylight. They and ε are means over polarisations. The film is free-standing and has that mean ε, and the sunlight is AM1.5G. The sphere is far smaller than the wavelength, and a value for a range is a mean over photon energy.", "r²SCAN puts the filled d bands of Cu too high, so any transitions from them begin too low, in a true metal by some tenths of an eV.", "The lowest plasmon is taken as the first energy at which ε₁ rises through zero with an ε₂ under 2, or under 5 if that zero is sharp. The strongest peak of energy loss can lie far higher. Over 8 eV ε₁ often grazes zero, so the plasmon can be many eV wide, and another zero could have counted. Its energy hasn't been tested against measurement."], "structure": {"cell": {"a": 5.2, "b": 8.992, "c": 8.097}, "sites": [["Sr", "4e", 0, 0.25, 0.4409], ["Cu", "4e", 0, 0.25, 0.8438], ["Cu", "8g", 0.25, 0.5367, 0.25], ["Ga", "4a", 0, 0, 0]], "relaxed_in": "r²SCAN", "starting_structure": "a calculated one from the Alexandria database"}, "values": {"unscreened_plasma_energy_of_free_electrons_eV": 3.53, "least_unscreened_plasma_energy_over_polarisations_eV": 3.23, "polarisation_of_plasmon_and_onset": "along a", "lowest_plasmon_eV": 11.53, "interband_onset_eV": null, "reflectance_percent": {"450 nm": 57, "550 nm": 64, "633 nm": 71, "650 nm": 73}, "permittivity_at_633_nm": {"ε1": -11, "ε2": 10}, "interband_ε2": {"0.5 eV": 107, "0.75 eV": 77, "1 eV": 42, "1.25 eV": 29, "1.5 eV": 22, "2 eV": 9.6, "3 eV": 6.6, "5 eV": 4.8}, "plasmonic_quality_−ε1/ε2_at_633_nm": 1.1, "colour_CIELAB": {"L*": 84, "a*": 3, "b*": 7, "C*": 7}, "sunlight_absorbed_by_an_opaque_piece_percent": 31, "daylight_through_a_10_nm_film_percent": 38, "width_of_hyperbolic_range_eV": 0.0, "absorption_of_a_small_sphere_in_water_um2_per_um3": {"400 to 700 nm": 27, "700 to 1350 nm": 4.0}, "mean_interband_ε2_from_800_to_2500_nm": 51}, "ground_state": {"method": "r²SCAN", "program": "dft", "energy_above_hull_meV_per_atom": 68, "magnetic_order": "none"}, "notes_on_the_results": {"notes": ["The free electrons' plasma energy is 3.53 eV (3.7 along a, 3.2 along b and 3.6 along c). The plasmon is given for light polarised along a, where the crystal conducts best. With the transitions between bands, the lowest plasmon lies at 11.53 eV, where that polarisation's ε₁ rises through zero and ε₂, with the free electrons' part, is 0.92.", "For light polarised along a, the ε₂ of the transitions between bands is already over 1 at 0.3 eV, the lowest energy that is looked at, so no onset is given. A clear window, in which it stays under 1 just above the plasmon, is looked for only where the plasmon lies under 5 eV.", "At 633 nm, by axis, ε is −10 + 9.4i along a, −7.7 + 14i along b and −16 + 7.1i along c. Depending on the polarisation, it reflects 70% along a, 61% along b and 83% along c, a contrast of 21 points by the unrounded values.", "The absorption of a small sphere of it in water has no strong, clear peak between 0.5 and 5 eV, but rises to 81 μm² per μm³ by 5 eV. The sphere's plasmon needs ε₁ near −3.5 and a small ε₂.", "From 4.40 eV to 4.70 eV, ε₁ is negative for one polarisation and positive for another. But to count as hyperbolic it has to be larger in size than ε₂ in both, and no such range is 0.05 eV wide. Within that stretch it comes nearest at 4.56 eV, where ε is −0.48 + 4.2i along a, 0.61 + 5.1i along b and −1.2 + 3.9i along c."]}, "run_times": {"this_property": ["r²SCAN single point with independent-particle optics (10 atoms, 360 k-points, 147 bands, k·p interpolation between the k-points): 3.5 min on 4 vCPUs (Intel Xeon)."]}}